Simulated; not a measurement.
{"formula": "KSrPmCl6", "space_group": "P-31c", "property": "Bader charges", "method": {"name": "r²SCAN+rVV10, with Bader's analysis of the density", "program": "our DFT code", "known_error": "In our tests on ten compounds of lanthanides with 4f in the core, our DFT code's charge on the lanthanide was 0.03 to 0.08 e higher than VASP's, and no other element's differed by more."}, "notes": ["A Bader charge is not an oxidation state: in a salt it's usually smaller, and in an alloy it also counts how the atoms share the space.", "Our own script averages the atoms' charges, and gives any maximum of the density on a bond between two like atoms of a non-metal or metalloid to those atoms.", "The remaining notes are on the crystal's structure and ground state.", "Pm is calculated as trivalent, with its 4f electrons held in the core, so their moment and levels are left out. Its PAW file is pslibrary's, regenerated with an added f projector that was set by agreement with VASP.", "The gap in r²SCAN+rVV10 is usually too narrow, but the 4f levels that are left out, above all Pr's and Tb's, can really lie inside a wide gap, and make the real one narrower still."], "values": {"mean_charges_e": {"K": 0.88, "Sr": 1.63, "Pm": 2.15, "Cl": -0.78}, "mean_basin_volumes_Å3": {"K": 22.0, "Sr": 19.0, "Pm": 17.9, "Cl": 37.7}}, "structure": {"cell": {"a": 7.369, "c": 12.489}, "sites": [["K", "2b", 0, 0, 0], ["Sr", "2c", "1/3", "2/3", 0.25], ["Pm", "2d", "2/3", "1/3", 0.25], ["Cl", "12i", 0.0166, 0.37, 0.6288]], "relaxed_in": "r²SCAN+rVV10", "starting_structure": "a calculated one from the Alexandria database"}, "ground_state": {"method": "r²SCAN+rVV10", "program": "our DFT code", "energy_above_hull_meV_per_atom": 81, "magnetic_order_without_4f_moments": "none"}, "notes_on_the_results": {"notes": ["The basins leave out 3% of the cell, where the density is under 0.001 electrons per bohr³."]}, "run_times": {"this_property": ["Our DFT code, r²SCAN+rVV10 single point with Bader charges (18 atoms, 75 k-points): 15 s on 16 vCPUs (Intel Xeon)."]}}